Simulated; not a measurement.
{"formula": "Tl2PbHgBr4", "space_group": "C2/m", "property": "spin–orbit splittings at the band edges", "method": {"name": "r²SCAN with spin–orbit coupling", "program": "dft", "known_error": "In our tests on 11 semiconductors with no atom heavier than tellurium, r²SCAN's split-off energies were typically 5% under the measured ones (in Carrier and Wei, arXiv:cond-mat/0403409), while its gaps are usually too narrow, and its spin splittings have had only one test against measurement (Sakano et al., arXiv:1205.3005)."}, "notes": ["The bands, and so the gap, were made self-consistent with spin–orbit coupling, with no atom moved.", "The crystal has an inversion, which with time reversal keeps every level twofold, so no band's spins are split.", "Coordinates of k are in the reciprocal axes of the conventional cell.", "The remaining notes are on the crystal's structure and ground state.", "Without spin–orbit coupling, the gap in r²SCAN+rVV10 of a halide of Tl or Pb is typically about 10% too narrow.", "With spin–orbit coupling a gap in r²SCAN+rVV10 is usually too narrow, so it needn't be nearer the real one than the gap without."], "values": {"r²SCAN_gap_without_the_coupling_eV": 2.07, "r²SCAN_gap_with_the_coupling_eV": 1.86, "valence_top_at": "Γ", "conduction_bottom_at": "zone-boundary point k = (1, 0, 0)", "valence_spin_splitting_meV": 0, "valence_spin_splitting_coefficient_α_eV_Å": 0, "conduction_spin_splitting_meV": 0, "conduction_spin_splitting_coefficient_α_eV_Å": 0}, "structure": {"cell": {"a": 13.161, "b": 4.549, "c": 9.378, "beta": 111.14}, "sites": [["Tl", "4i", 0.1867, 0, 0.6984], ["Pb", "2a", 0, 0, 0], ["Hg", "2d", 0, 0.5, 0.5], ["Br", "4i", 0.1506, 0, 0.3273], ["Br", "4i", 0.3713, 0, 0.0673]], "relaxed_in": "r²SCAN+rVV10", "starting_structure": "a calculated one from the Alexandria database"}, "ground_state": {"method": "r²SCAN+rVV10", "program": "dft", "energy_above_hull_meV_per_atom": 41, "magnetic_order": "none"}, "notes_on_the_results": {"notes": ["Without the coupling, neither edge is a threefold level that lies clear of the other bands, so no split-off energy is given."]}, "run_times": {"this_property": ["r²SCAN single point, 2 runs (8 atoms): 11 s (36 k-points) and 21 s (144 k-points) on 4 vCPUs (Intel Xeon).", "r²SCAN single point with band energies, 2 runs (8 atoms, 36 k-points): 16 s (bands at 28 k-points) and 28 s (bands at 90 k-points) on 4 vCPUs (Intel Xeon).", "r²SCAN+SOC single point with band energies (8 atoms, 36 k-points, with a search for the band edges over many further k-points): 24 s on 16 vCPUs (Intel Xeon).", "Together these used 11 vCPU-minutes."]}}